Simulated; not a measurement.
{"fragment": "CH3NCH2", "formula": "C2H5N", "face": "NbSi₂(10-12)", "about": "Part of a network of reactions for the thermal atomic layer deposition of NbSi2 on itself. The slab was cut from the crystal at rev-vdW-DF2's lattice (a = 4.810, c = 6.607 Å), and is 7.6 Å thick, with its lowest 52% of atoms held and Si outermost. In rev-vdW-DF2 it had the lowest surface energy, by only 1 to 3%, of 24 endings of 6 low-index faces that aren't polar, each in its smallest cell, at chemical potentials midway between those of the film's equilibria with its two neighbouring solids. In rev-vdW-DF2's tests of this slab with Cl, CO and an adatom, a finer k-mesh than the energies' moved an energy of adsorption by up to 0.006 eV (0.5%), a wider cell (where the site was the same) by 0.01 eV (1.0%), and more held layers by 0.03 eV (2.5%), where the percentages are of those energies' mean size.", "method": "Plane-wave PAW DFT. rev-vdW-DF2 made the structures and vibrations, from starts that learned potentials proposed, and r²SCAN+rVV10, optB88-vdW and RPBE are single points on those structures. optB88-vdW is close kin to rev-vdW-DF2, so their agreement shows little, and RPBE has no dispersion, so it binds large fragments too weakly. A star marks what is adsorbed. Each fragment is alone in its cell on a clean face, where a film that grows is crowded and rough. Energies are electronic, with no zero-point energy unless they say so. The slab is Nb27Si60, with its lowest 45 atoms held, in a cell of 1.53 nm² by 25 Å, with a dipole correction. Its k-mesh is 2×2 shifted for structures and 3×3 shifted for energies, which are extrapolated from a Gaussian smearing of 0.2 eV. Each energy had a search for lower electronic states. rev-vdW-DF2's also tested for a magnet, and the other methods have spin only where it found one. Free molecules and solids were relaxed in rev-vdW-DF2 too, in cells and meshes of their own, and each method has one cutoff for them and the slab. Atoms count as bonded within 1.22 times the sum of their covalent radii plus 0.1 Å, and hollows of different stacking aren't told apart. Wavenumbers are with the slab held still, so by the reduced mass the stretch of a bond to one of its atoms is too low, by up to about half where that atom is much the lighter.", "search": "The learned potential PET-MAD relaxed 112 starts, which were made by docking it at random sites. It then tried 64 changes to the lowest. Another learned potential relaxed 144 more starts. DFT relaxed 5 of the proposed structures.", "known_errors": ["Against 9 binding energies of H, O and small molecules on Ru, Rh and Ir, derived from measurements, the mean absolute error was 0.33 eV (29% of the mean size) in rev-vdW-DF2, 0.49 (43%) in r²SCAN+rVV10, 0.33 (29%) in optB88-vdW and 0.29 (25%) in RPBE. In rev-vdW-DF2, all of them were too strong. RPBE's error is mostly that of NH₃ and two alkanes, which it binds too weakly or not at all. In rev-vdW-DF2, 7 differences between them of over 0.2 eV (0.61 on average) were 25% off, and 100% had the right sign. So rev-vdW-DF2 missed our pass mark (0.2 eV and 25%, with differences under 50% off and 85% right in sign). Trends between faces are barely tested. No measured case had a halogen, a precursor or a large ligand, or was on Mo or a compound.", "A random 75 early fragments were searched again, about three times as hard and from another seed. In rev-vdW-DF2 that found a state over 0.1 eV lower (3% of a mean formation energy) in 6 of them, by at most 0.8 eV. The larger ones among them had had about 50 to 65 starts on PET-MAD, where later ones have 112."], "first_starts_that_became_something_else_on_PET-MAD": {"CH3NCH* + H*": 1}, "adsorption_energy_eV": {"reaction": "CH3NCH2(g) → CH3NCH2*", "rev-vdW-DF2": -1.84, "r²SCAN+rVV10": -1.97, "optB88-vdW": -1.84, "RPBE": -0.87, "range": "1.10 eV, 67% of their mean size (0.13 eV without RPBE)", "signs": "agree"}, "formation_energy_eV": {"reaction": "2 CH4(g) + NH3(g) → CH3NCH2* + 3 H2(g)", "rev-vdW-DF2": 1.26, "r²SCAN+rVV10": 1.52, "optB88-vdW": 1.21, "RPBE": 2.45, "range": "1.24 eV, 77% of their mean size (0.31 eV without RPBE)", "signs": "agree"}, "desorption": {"about": "Whole, by detailed balance with an ideal gas, assuming that every collision sticks with no barrier, on 15 sites a nm². It may react sooner. The adsorbate's atoms vibrate harmonically on a rigid slab, with imaginary modes and those under 50 cm⁻¹ raised to that, which understates the entropy of what is loosely bound.", "°C": [200, 300, 400], "rev-vdW-DF2_zero_point_change_on_adsorbing_eV": 0.07, "free_energy_of_adsorption_at_10_Pa_eV": {"rev-vdW-DF2": [-0.43, -0.15, 0.13], "r²SCAN+rVV10": [-0.56, -0.28, 0.0], "optB88-vdW": [-0.43, -0.15, 0.13], "RPBE": [0.54, 0.82, 1.1]}, "log10_rate_constant_per_s": {"rev-vdW-DF2": [-0.5, 2.7, 5.0], "r²SCAN+rVV10": [-1.9, 1.6, 4.0], "optB88-vdW": [-0.5, 2.7, 5.0], "RPBE": [9.8, 11.3, 12.3], "range": [11.7, 9.7, 8.3], "range_without_RPBE": [1.4, 1.1, 1.0]}}, "in_rev-vdW-DF2": {"bonded": "C to 1 Si; N to 1 Nb and 1 Si", "bonds_to_the_slab_Å": {"C1–Si(s)": [1.92], "N4–Si(s)": [1.9], "N4–Nb(s)": [2.29]}, "own_bonds_Å": {"C1–H2": 1.11, "C1–H3": 1.11, "C1–N4": 1.48, "N4–C5": 1.48, "C5–H6": 1.1, "C5–H7": 1.1, "C5–H8": 1.1}, "bader_charge_e": -1.32, "bader_charges_e": {"C1": -0.35, "H2": 0.02, "H3": 0.02, "N4": -1.35, "C5": 0.3, "H6": 0.01, "H7": 0.01, "H8": 0.01}, "work_function_eV": {"clean": 4.98, "with_it": 4.57}, "d_band_centre_of_the_bonded_atoms_when_clean_eV": 0.61, "largest_move_of_a_slab_atom_Å": 0.19, "wavenumbers_cm-1": "138 166 203 250 305 358 406 617 696 901 1052 1091 1116 1161 1205 1383 1398 1424 1435 2872 2898 2927 2966 2990", "poses_and_their_eV_above_it_on_the_structures_mesh": [["C to 1 Si; N to 1 Nb and 1 Si", 0.0], ["C to 1 Nb and 1 Si; N to 1 Nb and 1 Si", 0.05], ["C to 1 Si; N to 1 Nb and 1 Si", 0.06], ["C to 1 Nb and 1 Si; H to 1 Nb; N to 1 Nb and 1 Si", 0.28]], "structure_Å": "C1 0.00 0.00 1.27; H2 -1.01 0.22 1.66; H3 0.73 0.33 2.03; N4 0.11 -1.45 1.00; C5 -0.33 -2.24 2.16; H6 0.25 -1.97 3.06; H7 -1.40 -2.05 2.35; H8 -0.21 -3.31 1.96; Si(s) 0.27 0.92 -0.39; Nb(s) -0.68 -1.72 -1.14; Si(s) 1.63 -2.16 0.12"}, "run_times": ["a search for a fragment's poses with the learned potential PET-MAD (95 atoms): 610 s on 16 vCPUs (Intel Xeon).", "relaxations with a learned potential, and not DFT (95 atoms): 21 s on one shared H100.", "rev-vdW-DF2 relaxation of a slab, 6 runs (87 to 95 atoms): 33 to 380 s each on 16 vCPUs (AMD EPYC, Intel Xeon).", "rev-vdW-DF2 single point on a slab, with a search for lower electronic states, 3 runs (87 to 95 atoms): 16 to 1,114 s each on 16 vCPUs (AMD EPYC, Intel Xeon).", "r²SCAN+rVV10 single point on a slab, with a search for lower electronic states, 2 runs (87 to 95 atoms): 89 to 206 s each on 16 vCPUs (AMD EPYC, Intel Xeon).", "optB88-vdW single point on a slab, with a search for lower electronic states, 2 runs (87 to 95 atoms): 48 to 54 s each on 16 vCPUs (AMD EPYC).", "RPBE single point on a slab, with a search for lower electronic states, 2 runs (87 to 95 atoms): 24 to 138 s each on 16 vCPUs (AMD EPYC, Intel Xeon).", "rev-vdW-DF2 force constants of an adsorbate by finite differences in the DFT code, 2 runs (95 atoms): 559 to 1,348 s each on 16 vCPUs (Intel Xeon)."]}